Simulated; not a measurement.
{"subject": "Segregation of Sn in place of Al to the (211) twin boundary of CuAl2 (θ phase)", "series": ["Guests in place of Al at the (211) twin boundary of CuAl2 (θ phase), in which the guest changes", "Sn in place of Al at the grain boundaries of CuAl2 (θ phase), in which the boundary changes"], "method": "Plane-wave PAW r²SCAN, at a cutoff of 450 eV, with no spin–orbit coupling, zero-point energy or entropy. The periodic cell has 144 sites and one guest for every 0.74 nm² of the boundary, 8.4 Å from its images. Its size is fixed, and its second boundary, whose atoms are held, is 14.1 Å away. The learned potential PET-MAD proposed forms at the boundary from 71 starts. r²SCAN relaxed 10 of those forms, mostly the likeliest to be lowest. The perfect crystal, in a cell of 96 sites, was searched likewise. Throughout, the perfect crystal included, the guest replaces one Al atom. It may prefer another sort of site, which isn't compared here. A guest beside a vacancy wasn't tried, and a large one may lie lower there. Relaxations ran to 0.015 eV/Å, looser than the program's default, on 5 k-points with a Gaussian smearing of 0.25 eV. Each energy is a single point on 27 k-points, at a smearing of 0.15 eV, with a search for lower electronic states, extrapolated to no smearing. In those the program solves a few k-points and interpolates to the rest, which isn't its default, and the search's trials take a coarser mesh. The other cells' meshes are about as dense. The other methods are such single points on r²SCAN's lowest structures, scaled to their own volume of CuAl2: PBEsol (360 eV, lengths × 1.0011) and RPBE (360 eV, lengths × 1.0199). Neighbours are an element's atoms up to 1.25 times as far as its nearest. A segregation energy is a form's energy less that of the guest's lowest form in the perfect crystal, so a negative one means that the boundary binds it. Whether the guest would dissolve or precipitate isn't tested.", "known_errors": "In our tests on 6 cases in conducting compounds, twice the area moved the lowest segregation energy by 0.03 eV on average (3% of the mean size, and at most 0.05 eV), and the change in the work of separation by 0.02 eV on average (2% of the mean size, and at most 0.03 eV). Harder searches on other potentials found a form over 0.05 eV lower, in the bulk or at the boundary, in 1 of 20 random cases, and on the faces in 1 of 20. The wider cells were of NiAl, RuAl and TiN, the searches were in those, ZrN and TaN, and neither had a silicide or an antisite.", "lab_check": "Too few measurements could be compared to pass or fail our segregation energies in conducting compounds. Against the only one, a loosely measured free energy in NiAl, r²SCAN bound the guest too strongly, by 438% of the measured size.", "clean_boundary": {"method": "r²SCAN", "crystal": "θ phase", "disorientation_deg": 68.16, "energy_J_m2": 0.283, "excess_volume_A": -0.0, "work_of_separation_J_m2": 2.2, "roomiest_hole_radius_A": 2.11, "roomiest_hole_radius_in_the_bulk_A": 1.85, "repeat_in_coincidence_cells": 1, "found_by": "A search of 873 trials on interatomic potentials, ranked by the learned PET-MAD, varied the grains' slide, the boundary's number of atoms and its repeat, at the crystal's composition. r²SCAN relaxed the lowest candidates, and this is the lowest of those that ended soundly, or the simplest that ties with it."}, "in_the_perfect_crystal": [{"form": "in place of Al", "r²SCAN": {"site_without_the_guest": {"neighbours": "4 Cu at a mean 2.56 Å and 11 Al at a mean 3.04 Å", "Voronoi_volume_A3": 15.6}, "guest_to_neighbours_A": {"Cu": [2.65, 2.65, 2.65, 2.65], "Al": [2.74, 2.98, 2.98, 3.08, 3.08, 3.08, 3.08, 3.21, 3.22, 3.33, 3.33]}, "guest_Voronoi_volume_A3": 16.8, "largest_move_of_the_host_A": 0.17, "guest_Bader_charge_e": -0.36}}], "at_the_boundary": [{"form": "in place of Al, 1.4 Å from the plane (the roomiest site)", "such_places_per_nm2": 2.71, "r²SCAN": {"site_without_the_guest": {"neighbours": "3 Cu at a mean 2.57 Å and 10 Al at a mean 3.00 Å", "Voronoi_volume_A3": 16.5}, "guest_to_neighbours_A": {"Cu": [2.6, 2.71, 2.72], "Al": [2.81, 2.91, 2.94, 3.01, 3.07, 3.08, 3.1, 3.1, 3.3, 3.42]}, "guest_Voronoi_volume_A3": 18.0, "largest_move_of_the_host_A": 0.18, "guest_Bader_charge_e": -0.43, "segregation_energy_eV": -0.12}}, {"form": "in place of Al, 3.3 Å from the plane", "such_places_per_nm2": 2.71, "r²SCAN": {"site_without_the_guest": {"neighbours": "4 Cu at a mean 2.58 Å and 11 Al at a mean 3.05 Å", "Voronoi_volume_A3": 15.7}, "guest_to_neighbours_A": {"Cu": [2.66, 2.67, 2.67, 2.68], "Al": [2.8, 2.99, 3.01, 3.02, 3.04, 3.07, 3.09, 3.21, 3.27, 3.41, 3.42]}, "guest_Voronoi_volume_A3": 17.1, "largest_move_of_the_host_A": 0.24, "guest_Bader_charge_e": -0.31, "segregation_energy_eV": -0.01}}, {"form": "in place of Al, 1.0 Å from the plane", "such_places_per_nm2": 2.71, "r²SCAN": {"site_without_the_guest": {"neighbours": "3 Cu at a mean 2.50 Å and 10 Al at a mean 3.01 Å", "Voronoi_volume_A3": 16.0}, "guest_to_neighbours_A": {"Cu": [2.56, 2.58, 2.67], "Al": [2.77, 2.8, 2.97, 3.05, 3.13, 3.14, 3.19, 3.19, 3.19, 3.38, 3.4]}, "guest_Voronoi_volume_A3": 17.3, "largest_move_of_the_host_A": 0.19, "guest_Bader_charge_e": -0.35, "segregation_energy_eV": 0.01}}, {"form": "in place of Al, 0.7 Å from the plane", "such_places_per_nm2": 2.71, "r²SCAN": {"site_without_the_guest": {"neighbours": "4 Cu at a mean 2.59 Å and 9 Al at a mean 2.95 Å", "Voronoi_volume_A3": 15.4}, "guest_to_neighbours_A": {"Cu": [2.61, 2.67, 2.81, 2.84], "Al": [2.76, 2.79, 2.8, 3.01, 3.09, 3.14, 3.18, 3.28, 3.3]}, "guest_Voronoi_volume_A3": 17.5, "largest_move_of_the_host_A": 0.4, "guest_Bader_charge_e": -0.68, "segregation_energy_eV": 0.01}}, {"form": "in place of Al, 1.5 Å from the plane", "such_places_per_nm2": 2.71, "r²SCAN": {"site_without_the_guest": {"neighbours": "4 Cu at a mean 2.63 Å and 10 Al at a mean 2.96 Å", "Voronoi_volume_A3": 15.4}, "guest_to_neighbours_A": {"Cu": [2.65, 2.66, 2.75, 2.81], "Al": [2.76, 2.87, 2.93, 2.99, 3.03, 3.04, 3.09, 3.21, 3.28, 3.34]}, "guest_Voronoi_volume_A3": 16.9, "largest_move_of_the_host_A": 0.23, "guest_Bader_charge_e": -0.51, "segregation_energy_eV": 0.03}}, {"form": "in place of Al, 1.7 Å from the plane", "such_places_per_nm2": 2.71, "r²SCAN": {"site_without_the_guest": {"neighbours": "4 Cu at a mean 2.55 Å and 10 Al at a mean 3.01 Å", "Voronoi_volume_A3": 15.6}, "guest_to_neighbours_A": {"Cu": [2.61, 2.64, 2.66, 2.7], "Al": [2.75, 2.9, 2.95, 2.97, 3.1, 3.1, 3.13, 3.24, 3.34, 3.4]}, "guest_Voronoi_volume_A3": 17.0, "largest_move_of_the_host_A": 0.23, "guest_Bader_charge_e": -0.39, "segregation_energy_eV": 0.03}}, {"form": "in place of Al, 1.0 Å from the plane (the tightest site)", "such_places_per_nm2": 2.71, "r²SCAN": {"site_without_the_guest": {"neighbours": "3 Cu at a mean 2.49 Å and 10 Al at a mean 2.94 Å", "Voronoi_volume_A3": 15.2}, "guest_to_neighbours_A": {"Cu": [2.57, 2.6, 2.64], "Al": [2.77, 2.78, 2.82, 2.95, 3.01, 3.08, 3.18, 3.2, 3.23, 3.28]}, "guest_Voronoi_volume_A3": 16.9, "largest_move_of_the_host_A": 0.26, "guest_Bader_charge_e": -0.73, "segregation_energy_eV": 0.15}}], "lowest_form": {"segregation_energy_eV": {"r²SCAN": -0.12, "PBEsol": -0.1, "RPBE": -0.1}, "agreement": "The methods agree on the sign. In r²SCAN, PBEsol and RPBE the boundary binds the guest. They span 0.02 eV, or 17% of the largest."}, "cohesion": {"method": "The cell is parted at the weakest cut that was found for the clean boundary (others may be as weak) by 13 Å of vacuum, with a dipole correction, and relaxed. The change in the work of separation is the guest's energy on the faces less that in its lowest form at the boundary (Rice and Wang's measure), so a positive one strengthens it and a negative one embrittles it. This is ideal brittle parting, with no plasticity, and it matters only as far as the guest gathers there. r²SCAN relaxed 4 of the potential's forms on the faces.", "lab_check": "Too few measurements could be compared to pass or fail our changes to cohesion in conducting compounds. r²SCAN had the right sign for 0 of 2 guests that mechanical tests find to strengthen NiAl's boundaries, or for 2 of 2 with the guest left where the cut finds it. No other compound was checked.", "with_the_guest_in_its_lowest_form_on_or_just_under_either_face": {"form": "in place of Al, 0.4 Å beyond the outermost plane of a face that ends in Al and Cu", "r²SCAN": {"site_without_the_guest": {"neighbours": "2 Cu at a mean 2.51 Å and 6 Al at a mean 2.84 Å"}, "guest_off_that_site_A": 0.87, "guest_to_neighbours_A": {"Cu": [2.68, 2.9], "Al": [2.91, 2.93, 3.12, 3.27, 3.32, 3.59, 3.6]}, "largest_move_of_the_host_A": 0.33, "guest_Bader_charge_e": -0.22, "change_in_work_function_eV": 0.09, "segregation_energy_eV": -0.97}, "change_in_work_of_separation_eV_per_guest": {"r²SCAN": -0.85, "PBEsol": -0.75, "RPBE": -0.78}, "at_this_coverage": {"r²SCAN": {"J_m2": -0.18, "percent_of_the_clean_work": -8.4}}, "agreement": "The methods agree on the sign. In r²SCAN, PBEsol and RPBE it lowers the work of separation of the boundary. They span 0.10 eV, or 12% of the largest."}, "with_the_guest_left_where_that_cut_finds_it": {"form": "0.8 Å beyond the outermost plane of a face that ends in Al and Cu, with one Al site left empty 1.6 Å away", "r²SCAN": {"site_without_the_guest": {"neighbours": "3 Cu at a mean 2.52 Å and 7 Al at a mean 2.94 Å"}, "guest_off_that_site_A": 1.59, "guest_to_neighbours_A": {"Cu": [2.57], "Al": [2.79, 2.79, 3.12, 3.33]}, "largest_move_of_the_host_A": 0.36, "guest_Bader_charge_e": -0.41, "change_in_work_function_eV": 0.11, "segregation_energy_eV": -0.64}, "change_in_work_of_separation_eV_per_guest": {"r²SCAN": -0.52, "PBEsol": -0.3, "RPBE": -0.45}, "at_this_coverage": {"r²SCAN": {"J_m2": -0.11, "percent_of_the_clean_work": -5.1}}, "agreement": "The methods agree on the sign. In r²SCAN, PBEsol and RPBE it lowers the work of this parting, which isn't the easiest. They span 0.22 eV, or 42% of the largest."}}, "structure": {"about": "The lowest form at the boundary, relaxed in r²SCAN, in Å, from the guest outwards. The boundary is normal to z.", "cell": [[6.84, -4.802, 0.0], [1.689, 9.603, 0.0], [0.0, 0.0, 28.107]], "atoms": "Sn 0.00 0.00 0.00; Cu 2.46 0.06 0.83; Cu -1.43 1.68 -1.58; Cu 0.09 0.21 -2.71; Al -1.65 -2.18 0.65; Al -0.68 2.78 0.53; Al 1.71 -2.37 0.24; Al 1.09 1.55 2.35; Al 2.48 -0.04 -1.81; Al -3.00 0.70 0.11; Al 0.14 -2.29 -2.08; Al -1.42 -0.45 2.72; Al -2.28 -0.67 -2.29; Al 0.98 2.55 -2.06; Al 2.52 2.48 0.24; Al 1.71 -1.13 2.99; Cu -1.27 2.00 3.09; Al 0.20 -3.29 2.30; Cu -3.78 -1.59 -0.48; Cu -2.24 -3.12 -1.54; Cu 0.18 0.46 4.34; Cu -3.67 -1.33 1.99; Cu -2.93 3.22 -0.49; Cu 1.59 -1.23 -3.90; Al -1.40 1.74 -4.11; Cu -2.15 -2.81 3.14; Al -0.77 -4.71 -0.11; Al 3.06 -2.76 -2.53; Cu -2.79 3.45 1.98; Al -1.39 4.15 -2.26; Al 1.59 1.24 -4.51; Al 3.97 1.11 2.76; Al -0.76 -0.93 -4.85; Cu 1.54 -4.77 0.82; Al -0.48 4.37 2.60; Al 3.94 2.07 -2.54; Cu -0.75 -4.59 -2.69; Al -0.64 -1.87 5.02; Al 1.57 -4.86 -1.77; Al 3.12 -3.67 2.75; Al -2.24 -3.06 -4.11; Al 2.51 1.33 4.96; Al -2.13 0.84 5.30; Al 0.19 2.94 4.99; Al 0.74 -3.57 -4.52; Cu 2.43 3.57 -3.91; Al -2.07 5.47 0.16; Cu 1.70 -1.01 5.52; Al -3.78 -0.38 -4.47; Al -3.64 -1.29 4.56; Cu -0.67 -4.34 4.34; Al 0.09 3.88 -4.84; Al 1.67 -3.48 4.95; Al -2.79 3.49 4.54; Cu 3.09 -2.71 -5.07; Cu -2.25 0.62 -6.24; Al 0.87 -5.90 2.99; Al 1.60 -1.16 -6.45; Cu 3.94 2.09 -5.07; Al 0.10 1.48 -6.74; Al 0.21 0.53 6.89; Al -2.91 4.42 -4.45; Cu -0.75 -0.86 -7.40; Al -0.74 -3.32 -6.75; Al -2.14 -1.61 7.22; Al -3.09 -1.70 -6.87; Al 2.45 3.64 -6.45; Cu 3.21 -2.46 6.69; Al -1.30 5.63 5.30; Al -2.25 3.10 -6.86; Al 3.09 0.95 -7.18; Al 0.86 -2.15 7.63; Al -1.29 3.19 7.22; Al 3.20 0.01 7.34; Cu 0.86 -5.80 5.53; Al -0.64 -4.27 6.90; Cu 4.06 2.34 6.69; Cu -2.13 0.86 7.84; Al 1.70 2.65 7.63; Cu 0.09 3.94 -7.39; Cu -1.40 5.42 -6.24; Al 2.25 -3.85 -7.19; Cu 0.76 -2.31 -8.56; Cu 1.60 2.49 -8.56; Cu -0.63 -0.61 9.01; Al 2.35 -4.79 7.34; Al -2.25 0.64 -8.79; Al 0.80 0.16 -9.12; Al 3.11 -1.46 -9.09; Al 1.71 0.25 9.57; Cu -1.29 5.66 7.85; Al -0.62 1.87 9.63; Al -1.59 -2.02 -9.53; Cu 0.21 4.19 9.01; Al -0.75 2.79 -9.53; Al 3.22 -2.39 9.24; Al -1.46 -2.94 9.63; Al -0.04 -4.64 -9.12; Cu 3.12 1.03 -9.74; Al 4.06 2.41 9.24; Al -2.98 -0.26 9.97; Cu 0.87 -2.08 10.18; Al -1.41 5.44 -8.79; Al 0.87 -4.55 9.57; Cu 1.72 2.72 10.18; Cu 2.28 -3.77 -9.74; Al -2.14 4.54 9.97; Al 2.26 -6.26 -9.09; Al -0.66 0.37 -11.30; Al 0.76 -2.19 -11.09; Cu -3.10 -0.52 -10.97; Al 1.60 2.61 -11.09; Al -0.63 -0.56 11.54; Cu 3.20 1.28 11.38; Al 2.26 -0.02 -11.77; Cu -2.25 4.28 -10.97; Al -3.06 1.92 -11.47; Cu 2.36 -3.52 11.38; Al -2.14 2.15 11.82; Al 0.22 4.24 11.54; Al 2.33 -1.05 12.03; Cu -1.58 -1.99 -12.08; Cu -0.73 2.81 -12.08; Al 0.18 5.17 -11.30; Al 0.87 1.54 12.30; Al -2.99 -2.65 11.82; Al 0.03 -3.26 12.30; Al 1.41 -4.82 -11.77; Cu -2.98 -0.17 12.52; Cu 0.89 1.45 -13.25; Al 1.49 -5.85 12.03; Al -2.21 6.72 -11.47; Cu -2.13 4.63 12.52; Cu 0.04 -3.36 -13.25; Cu -1.46 -1.72 13.58; Al 0.78 -0.98 -13.81; Cu -0.61 3.08 13.58; Al -1.49 0.82 -13.87; Al -3.71 -1.24 -13.51; Al -2.86 3.56 -13.51; Al 3.23 1.41 13.96; Al 1.63 3.82 -13.81; Al 2.39 -3.39 13.96; Al -0.64 5.62 -13.87"}, "run_times": ["relaxations with the learned potential PET-MAD, which propose the guest's sites, 3 runs (96 to 144 atoms): 87 to 177 s each on 16 vCPUs (AMD EPYC, Intel Xeon).", "r²SCAN relaxation, 20 runs (96 to 144 atoms): 84 to 770 s each on 8 vCPUs (AMD EPYC, Intel Xeon).", "r²SCAN single point, with a search for lower electronic states, in the DFT code, 2 runs (96 atoms): 308 to 375 s each on 8 vCPUs (AMD EPYC).", "PBEsol stresses of the perfect crystal, for its lattice, in the DFT code (6 atoms): 51 s on 16 vCPUs (AMD EPYC).", "PBEsol single point, with a search for lower electronic states, in the DFT code, 2 runs (96 atoms): 158 to 229 s each on 8 vCPUs (AMD EPYC, Intel Xeon).", "RPBE stresses of the perfect crystal, for its lattice, in the DFT code (6 atoms): 49 s on 16 vCPUs (AMD EPYC).", "RPBE single point, with a search for lower electronic states, in the DFT code, 2 runs (96 atoms): 138 to 147 s each on 8 vCPUs (AMD EPYC).", "r²SCAN single point, with a search for lower electronic states, in the DFT code, 4 runs (144 atoms): 36 to 52 s each on one H100.", "r²SCAN single point, with a search for lower electronic states, in the DFT code, 7 runs (144 atoms): 435 to 1,032 s each on 16 vCPUs (AMD EPYC, AMD EPYC 9755, Intel Xeon).", "PBEsol single point, with a search for lower electronic states, in the DFT code (144 atoms): 316 s on 16 vCPUs (Intel Xeon).", "PBEsol single point, with a search for lower electronic states, in the DFT code (144 atoms): 15 s on one H200.", "RPBE single point, with a search for lower electronic states, in the DFT code (144 atoms): 346 s on 16 vCPUs (Intel Xeon).", "RPBE single point, with a search for lower electronic states, in the DFT code (144 atoms): 18 s on one H200.", "r²SCAN single point, with a search for lower electronic states, in the DFT code (144 atoms): 44 s on one H200.", "PBEsol single point, with a search for lower electronic states, in the DFT code, 3 runs (144 atoms): 22 to 23 s each on one H100.", "RPBE single point, with a search for lower electronic states, in the DFT code, 3 runs (144 atoms): 23 to 27 s each on one H100."]}